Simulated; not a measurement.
{"formula": "La8AuIn2", "space_group": "C2/m", "property": "plasma frequency and Fermi velocity", "method": {"name": "r²SCAN", "program": "The DFT code and BoltzTraP2 26.3.1", "known_error": "In our tests on 28 metals, its plasma frequencies missed the measured ones by 13% in the median and were mostly too high, most of all in the magnets Fe and FeSn, at 1.7 and 2.6 times the measured."}, "notes": ["BoltzTraP2 interpolated the bands from 1332 irreducible k-points. The sums over the Fermi surface are at 300 K, without spin–orbit coupling. The plasma frequency is Drude's, unscreened. All electrons are taken to have one mean free path λ, which isn't calculated. Correlations that make electrons heavier are left out."], "structure": {"cell": {"a": 19.295, "b": 5.545, "c": 6.977, "beta": 105.53}, "sites": [["La", "4i", 0.0937, 0, 0.4394], ["La", "4i", 0.1566, 0, 0.9514], ["La", "4i", 0.2892, 0, 0.7506], ["La", "4i", 0.4905, 0, 0.2236], ["Au", "2a", 0, 0, 0], ["In", "4i", 0.3221, 0, 0.2986]], "relaxed_in": "r²SCAN", "starting_structure": "a calculated one from the Alexandria database"}, "values": {"plasma_frequency_eV": 2.02, "rms_fermi_velocity_1e5_m_per_s": 2.5, "resistivity_times_mean_free_path_1e-16_ohm_m2": 32.3, "lowest_plasma_frequency_eV": 1.78, "highest_plasma_frequency_eV": 2.42, "resistivity_times_mean_free_path_along_best_axis_1e-16_ohm_m2": 23.7, "resistivity_times_mean_free_path_along_worst_axis_1e-16_ohm_m2": 39.8}, "ground_state": {"method": "r²SCAN", "program": "dft", "energy_above_hull_meV_per_atom": 34, "magnetic_order": "none"}, "notes_on_the_results": {"notes": ["The plasma frequency is 2.42 eV at 23° from c and 1.78 across that direction, with a root mean square of 2.02. On their own k-mesh, these sums have 0.81 states per eV and atom at the Fermi level.", "The resistivity times λ is 23.7 × 10⁻¹⁶ Ω m² at 24° from c, 38.9 along b and 39.8 at 18° from [101], with a harmonic mean of 32.3."]}, "run_times": {"this_property": ["r²SCAN single point with band energies, 7 runs (11 atoms, 144 k-points): from 18 s (bands at 70 k-points) to 95 s (bands at 1,332 k-points) on 16 vCPUs (AMD EPYC), summing to 4.4 min.", "BoltzTraP2, band interpolation and Boltzmann transport, 4 runs (11 atoms): from 3 s (8 bands, 163 irreducible k-points) to 8 s (8 bands, 1,332 irreducible k-points) on 4 vCPUs (AMD EPYC), summing to 20 s.", "Together these used 72 vCPU-minutes."]}}